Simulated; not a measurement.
{"formula": "C6H6As2Cl4N2", "space_group": "P-1", "property": "refractive index and optical absorption", "method": {"name": "r²SCAN+rVV10 by independent particles, moved to HSE06's gap, without excitons, local fields, phonons or spin–orbit coupling", "program": "dft", "known_error": "In our tests on three crystals of molecules or rare-gas atoms the refractive index was 6 to 9% too high, partly because their relaxed cells are denser than the measured ones."}, "notes": ["Local fields, which are strong in a molecule or a molecular ion, would lower the index most along its bonds, and can halve the birefringence.", "The onsets rest on HSE06's gap, which is too narrow in such crystals, and leave out excitons, which lower a real edge and so take back much of that error, or reverse it. In our two tests, that gap lay 0.3 and 0.4 eV above the measured edge of absorption.", "Coordinates of k are in the reciprocal axes of the conventional cell.", "The remaining notes are on the crystal's structure and ground state.", "In a crystal of molecules, the gap in r²SCAN+rVV10 was typically 35 to 45% narrower than by G₀W₀ in our tests."], "values": {"refractive_index_at_long_wavelengths": 1.91, "electronic_permittivity": 3.63, "refractive_index_at_589_nm": 1.97, "refractive_index_at_589_nm_by_polarisation": {"at 30° from a": 1.83, "at 27° from c": 1.99, "at 31° from b": 2.07}, "birefringence_at_long_wavelengths": 0.206, "birefringence_at_589_nm": 0.238, "abbe_number": 20, "onset_of_direct_absorption_at_1_per_μm_eV": 3.91, "onset_above_band_gap_eV": 0.13, "onset_of_direct_absorption_at_10_per_μm_eV": 4.29, "direct_absorption_at_589_nm_per_μm": 0, "efficiency_of_an_ideal_solar_cell_0.5_μm_thick_by_direct_absorption_percent": 0.1}, "structure": {"cell": {"a": 7.845, "b": 8.098, "c": 10.556, "alpha": 68.22, "beta": 68.71, "gamma": 80.01}, "sites": [["C", "2i", 0.095, 0.2325, 0.1938], ["C", "2i", 0.1191, 0.2222, 0.3207], ["C", "2i", 0.1699, 0.1012, 0.1315], ["C", "2i", 0.2177, 0.0768, 0.387], ["C", "2i", 0.2529, 0.0566, 0.5218], ["C", "2i", 0.2669, 0.9608, 0.2033], ["H", "2i", 0.0163, 0.3442, 0.1427], ["H", "2i", 0.0598, 0.3238, 0.3699], ["H", "2i", 0.1389, 0.1141, 0.5915], ["H", "2i", 0.1534, 0.1083, 0.0325], ["H", "2i", 0.2757, 0.9168, 0.5808], ["H", "2i", 0.3748, 0.1279, 0.4944], ["As", "2i", 0.3068, 0.6893, 0.0725], ["As", "2i", 0.4838, 0.7083, 0.3033], ["N", "2i", 0.2854, 0.9493, 0.3277], ["N", "2i", 0.3655, 0.8181, 0.1617], ["Cl", "2i", 0.0051, 0.6949, 0.1806], ["Cl", "2i", 0.2647, 0.5326, 0.4753], ["Cl", "2i", 0.3036, 0.9075, 0.8691], ["Cl", "2i", 0.3814, 0.5089, 0.8014]], "relaxed_in": "r²SCAN+rVV10", "starting_structure": "a measured one from the Crystallography Open Database"}, "ground_state": {"method": "r²SCAN+rVV10", "program": "dft", "energy_above_hull_meV_per_atom": 206, "magnetic_order": "none"}, "notes_on_the_results": {"notes": ["Every transition is moved up by 0.73 eV, which makes the least direct gap 3.88 eV, as in HSE06. The band gap in HSE06 is 3.78 eV, and without phonons nothing is absorbed between the two.", "The transition across r²SCAN+rVV10's least direct gap, at a point near k = (−0.17, 0.13, 0.3), is weak: its Kane energy 2|p|²/m is 0.05 eV, as a mean over polarisations. The first transition at that point whose mean Kane energy is 1 eV or more lies 1.45 eV higher.", "Some polarisation reaches 1 per μm at 3.89 eV, and at 4.44 eV all of them do, a spread of 0.55 eV. The first polarisation lies at 8° from b and the last at 5° from a, 89° apart.", "Up to 11 eV, the mean ε₂, smoothed by 0.1 eV, has peaks of 2.1 at 4.6 eV, 4.7 at 5.9 eV and 3.6 at 6.8 eV.", "The remaining notes are on the crystal's structure and ground state.", "Its volume ends 6% smaller than in the measured structure from which it began. The calculation leaves out thermal and zero-point expansion."]}, "run_times": {"this_property": ["HSE06 single point with band energies (40 atoms, 12 k-points, bands at 9 k-points): 61 s on 16 vCPUs (Intel Xeon).", "r²SCAN+rVV10 single point with independent-particle optics (40 atoms, 40 k-points, 220 bands, k·p interpolation between the k-points): 72 s on 16 vCPUs (Intel Xeon).", "r²SCAN+rVV10 single point with independent-particle optics (40 atoms, 40 k-points, 1 k-point for the optics, 64 empty bands): 64 s on 16 vCPUs (Intel Xeon).", "Together these used 53 vCPU-minutes."]}}